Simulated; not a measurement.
{"formula": "Y3Pd2CuAl3", "space_group": "P-62m", "property": "relaxed structure and formation energy", "method": {"name": "r²SCAN", "program": "dft", "known_error": "On alloys and other crystals with few anions or none in our tests, it missed measured formation enthalpies by 0.05 eV per atom and volumes by 1.5% on average. Its competing phases and elements may have used any of our builds. Put on one zero, their energies agreed within 0.13 meV per atom in nine of ten, but about one magnetic run in fifty ended in another state."}, "notes": ["A learned potential took the relaxation's first steps, and DFT finished it. No distortion of lower symmetry was looked for, except any that an order of spins or orbitals brings, so the crystal may be unstable against one.", "The hull is built from a list of measured and predicted phases of these elements, in the same method. Most of those were relaxed by a learned potential and then loosely by DFT, which in a few left the potential's cell as it was.", "In our tests the cohesive energies of 22 transition metals missed by 0.4 eV per atom on average, and a compound carries its elements' errors in proportion.", "The states at the Fermi level are averaged over about 0.1 eV.", "The formation energy is relative to hcp Y (ferromagnetic in r²SCAN, unlike the real metal; the moments lower that metal by about 40 meV per Y atom), fcc Pd (ferromagnetic in r²SCAN, unlike the real metal; the moments lower that metal by about 10 meV per Pd atom), fcc Cu and fcc Al.", "Our list of phases has no other structure of this formula, so none was compared."], "structure": {"cell": {"a": 7.095, "c": 4.024}, "sites": [["Y", "3f", 0.4121, 0, 0], ["Pd", "2d", "1/3", "2/3", 0.5], ["Cu", "1a", 0, 0, 0], ["Al", "3g", 0.77, 0, 0.5]], "relaxed_in": "r²SCAN", "before_relaxation": {"source": "a calculated one from the Open Quantum Materials Database", "space_group": "P-62m", "cell": {"a": 7.118, "c": 4.048}, "sites": [["Y", "3f", 0.4114, 0, 0], ["Pd", "2d", "1/3", "2/3", 0.5], ["Cu", "1a", 0, 0, 0], ["Al", "3g", 0.7675, 0, 0.5]]}}, "values": {"formation_energy_eV_per_atom": -0.774, "energy_above_hull_meV_per_atom": 0, "cohesive_energy_eV_per_atom": 4.69, "band_gap_eV": 0.0, "states_at_fermi_level_per_eV_per_atom": 0.5, "unenhanced_sommerfeld_coefficient_mJ_per_K2_per_mol_of_atoms": 1.18, "density_g_per_cm3": 5.91, "volume_Å3_per_atom": 19.5, "magnetic_order": "none", "dimensions_of_bonding": 3, "is_polar": false, "nearest_neighbours_Å": {"Cu–Al": 2.59, "Pd–Al": 2.8, "Y–Cu": 2.92}, "neighbours": {"Y": "1 Cu at 2.92 Å, 4 Pd at 2.94 Å and 6 Al at 3.24 Å", "Pd": "3 Al at 2.80 Å and 6 Y at 2.94 Å", "Cu": "6 Al at 2.59 Å and 3 Y at 2.92 Å", "Al": "2 Cu at 2.59 Å, 2 Pd at 2.80 Å, 2 Al at 2.83 Å and 6 Y at 3.24 Å"}, "shortest_distances_of_other_pairs_Å": {"Y–Y": 3.71}, "lowest_mixture_of_other_formulas": [{"formula": "YPdAl", "space_group": "Pnma", "share_of_atoms": 0.667, "formation_energy_eV_per_atom": -0.916, "structure_is_from": "the Materials Project"}, {"formula": "YCuAl", "space_group": "P-62m", "share_of_atoms": 0.333, "formation_energy_eV_per_atom": -0.483, "structure_is_from": "the Materials Project"}], "energy_above_that_mixture_meV_per_atom": -2}, "notes_on_the_results": {"notes": ["The relaxed crystal is itself among the listed phases, one from OQMD.", "No lower state came from starting with parallel or opposed spins."]}, "run_times": {"relaxation_and_ground_state": ["The learned potential PET-MAD, first guess at the structure, which DFT may not use (9 atoms): 14 s on 4 vCPUs (AMD EPYC).", "r²SCAN single point, 11 runs: from 9 s (9 atoms, 225 k-points, light settings) to 31 s (18 atoms, 5×5×5 k-mesh, spin-polarised, light settings) on 4 vCPUs (AMD EPYC), summing to 3.1 min.", "r²SCAN single point, 3 runs (18 atoms, spin-polarised, light settings): from 24 s to 27 s (both of those: 180 k-points) on 16 vCPUs (AMD EPYC), summing to 76 s.", "r²SCAN relaxation (9 atoms, 250 k-points, 8 steps): 33 s on 4 vCPUs (AMD EPYC).", "r²SCAN relaxation (9 atoms, 588 k-points, 4 steps): 11 s on 16 vCPUs (AMD EPYC).", "r²SCAN single point with band energies (9 atoms, 360 k-points, bands at 134 k-points): 12 s on 16 vCPUs (AMD EPYC).", "Together these used 42 vCPU-minutes."]}}